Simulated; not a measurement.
{"formula": "MoS2", "space_group": "P6_3/mmc", "property": "point defect", "of": {"defect": "Mo on S's site"}, "method": {"name": "r²SCAN+rVV10 supercell at one k-point, searched from several starting structures in PBEsol, corrected for its size, and set against HSE06's band edges", "program": "VASP 6.6.1, with our DFT code for the band edges and the permittivity, and pydefect 0.10.1 for the correction", "known_error": "This sort of defect wasn't checked systematically, but donors' levels deeper than 0.1 eV were 0.4 eV from measured ones on average, and anion vacancies' 0.6 eV; formation energies were 0.5 eV off for Schottky and Frenkel pairs, nearly all in halides, and a like calculation of neutral oxygen vacancies was 0.8 eV off."}, "notes": ["Charges from +2 to −2 were calculated, in a supercell of 54 atoms whose images lie 9.5 Å apart. There, at one mean-value k-point, away from Γ, VASP relaxed 16 defect structures with PBEsol, and then, with r²SCAN+rVV10, the best at each charge that the defect held. A relaxation stops, often at its first step in the second functional, once it is predicted to gain under 4 meV more in the first or 8 meV in the second, and that gain is counted. One that runs out of steps may have up to 50 meV left. The size correction (after Kumagai and Oba) uses a static permittivity of 4.2 to 13.5 by axis.", "Each charge's spin was chosen at a k-point that splits degenerate levels, and in PBEsol unless another came close there, so a higher one may be the true one. An electron that might trap itself beside it wasn't sought. Only the nearest neighbours are listed, so longer bonds may be left out.", "The remaining notes are on the crystal's structure and ground state.", "A crystal with this formula and space group has been made, but this one began from another, predicted structure, and needn't have the same arrangement of atoms.", "The gap in r²SCAN+rVV10 is typically 20 to 30% too narrow, by our tests."], "caution": "Some of these results are doubtful; see the notes after them.", "structure": {"cell": {"a": 3.171, "c": 13.567}, "sites": [["Mo", "2c", "1/3", "2/3", 0.25], ["S", "4e", 0, 0, 0.1353]], "relaxed_in": "r²SCAN+rVV10", "starting_structure": "a calculated one from the Alexandria database"}, "values": {"stable_charges": null, "transition_levels": null, "formation_energy_with_fermi_level_at_valence_band_top_eV": null, "formation_energy_with_fermi_level_in_mid_gap_eV": null}, "ground_state": {"method": "r²SCAN+rVV10", "program": "our DFT code", "energy_above_hull_meV_per_atom": 24, "magnetic_order": "none"}, "notes_on_the_results": {"notes": ["The perfect crystal gains by a distortion that a defect or a carrier set off in another calculation, so it is probably unstable at 0 K, and these numbers are for the undistorted form.", "The band edges are HSE06's, by our DFT code, 1.7 eV apart. Aligned by the mean electrostatic potential, HSE06's valence-band top lies 0.28 eV below r²SCAN+rVV10's, and its conduction-band bottom 0.12 eV above r²SCAN+rVV10's, whose gap is 1.34 eV with the supercell's settings. Unless it is said below, a deep level stays put while those edges move, so its depth changes by that edge's shift.", "The defect's levels aren't settled, since at a charge of +2, +1, 0, −1 and −2 the whole cell rearranged.", "The study goes on without counting those runs of the defect, so none of the numbers below is settled. That leaves no calculated state at a charge of +2, −1 and −2, though one there may be stable. It may lie far lower, so any formation energy below may be far too high, and any charge beyond those that were calculated is a guess. As the Fermi level rises through the gap, the defect's charge goes from +1 to 0. (+1/0) lies 0.97 eV above the valence-band top and 0.77 eV below the conduction-band bottom: its hole traps itself on a single Mo (one with 2 S neighbours). That comes from the closed shell's own orbital, counted from the band edge, which avoids the self-interaction that spreads such a carrier. This level moves with that edge, so HSE06's shift is no part of its depth. In our tests a carrier that spreads this far over its neighbours came out 0.2 to 0.3 eV too deep in a cell of the usual size. This study doesn't try the perfect crystal, which may trap a hole as deeply by itself.", "At a charge of 0, it has 2 S at 2.42 to 2.49 Å and 2 Mo at 2.51 Å, where S had 3 Mo at 2.40 Å (of which 1 Mo is now 3.04 Å away), and lies 0.8 Å off the site. At a charge of +1 the defect has the trapped hole. 43% of its orbital is on one Mo, with 21% in all on three more Mo, up to 4.7 Å away. The first Mo's 2 bonds to S, of 2.42 to 2.49 Å, lengthen by between 0.01 and 0.04 Å.", "Formation energy, not settled: 4.11 eV with the Fermi level in mid-gap (3.24 eV at the valence-band top and 4.21 eV at the conduction-band bottom), under the conditions of growth that favour the defect most, with chemical potentials, counted from the elements at 0 K, of 0.00 eV for Mo and −1.45 eV for S, in equilibrium with elemental Mo. Under the conditions that favour it least, it costs 4.35 eV more.", "At a charge of +1 the defect can capture an electron from the conduction-band bottom, which frees 0.77 eV. Its luminescence isn't settled, since its levels aren't, so these numbers are only for information. The atoms then move, by 1.9 amu^½ Å in mass-weighted distance, and give 0.03 eV to phonons, so the emission peaks at 0.75 eV. They relax too little within the cell for the phonons' energy to be told from noise, but by a classical estimate the band is 0.09 eV wide at half its height at 300 K. As it came, that energy is 31 meV, for a Huang–Rhys factor of 0.8, which is only for information. The two states' parabolas cross 5.5 eV up, which is the classical barrier to capture without light. Any error in HSE06's gap passes into these energies.", "At a charge of +2, +1, 0, −1 and −2 at least one starting structure didn't settle, or rearranged the whole cell, and is left out. Where Mo has a partly filled d or f shell, its levels are less sure, since r²SCAN misplaces such a shell.", "These further numbers aren't settled. States at a charge of +2, +1, 0, −1 and −2 aren't counted, since the whole cell rearranged. If they are counted, then by r²SCAN+rVV10's own states, at +2, +1, 0, −1 and −2, without the trapped one, (+2/+1) lies 0.15 eV above the valence-band top, (+1/0) lies 0.60 eV below the conduction-band bottom, (0/−2) lies 0.15 eV below the conduction-band bottom and the uncounted state at a charge of −1 misses being stable by 0.05 eV. A carrier in a wide orbital is counted from its band edge there, and moves with it from r²SCAN to HSE06. The energy of so spread an electron depends on the cell. At its one k-point, the perfect crystal's lowest empty level lies 0.30 eV above the conduction-band bottom. The formation energy in mid-gap is then 2.94 eV, under the conditions of growth that favour the defect most.", "The remaining notes are on the crystal's structure and ground state.", "The crystal lies 24 meV per atom above another structure of this formula, a measured one (COD 1531960) in space group P6_3/mmc too but with its atoms arranged differently."]}, "run_times": {"this_property": ["Our DFT code, r²SCAN single point, 2 runs (6 atoms): 5 s (98 k-points) and 6 s (432 k-points) on 4 vCPUs (AMD EPYC).", "Our DFT code, r²SCAN single point with band energies, 4 runs (6 atoms): from 4 s (98 k-points, bands at 16 k-points) to 6 s (98 k-points, bands at 67 k-points) on 4 vCPUs (AMD EPYC), summing to 20 s.", "Our DFT code, HSE06 single point with band energies (6 atoms, 162 k-points, bands at 1 k-point): 23 s on 16 vCPUs (AMD EPYC).", "Our DFT code, r²SCAN DFPT Γ-point phonons, permittivity and Born charges with their ground state (6 atoms, 162 k-points, further k-points of its own for the field's response): 35 s on 4 vCPUs (AMD EPYC).", "pydefect, finite-size charge corrections, 18 runs: 2 to 5 s each on 4 vCPUs, summing to 41 s.", "Its runs, timed or not, include those on the perfect crystal, and any on an element, but not those behind its hull of competing phases."]}}